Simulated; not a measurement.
{"formula": "LiCa7Ge3H3", "space_group": "Pnma", "property": "point defect", "of": {"defect": "B on Ge's site", "site": ["Ge", "4c", 0.3929, 0.25, 0.4235]}, "method": {"name": "r²SCAN supercell at one k-point, searched from several starting structures in PBEsol, corrected for its size, and set against HSE06's band edges", "program": "VASP 6.6.1, with our DFT code for the band edges and the permittivity, and pydefect 0.10.1 for the correction", "known_error": "Twenty-four acceptors' levels were 0.26 eV from measured ones on average, and mostly too deep; formation energies were 0.5 eV off for Schottky and Frenkel pairs, nearly all in halides, and a like calculation of neutral oxygen vacancies was 0.8 eV off."}, "notes": ["Charges from +1 to −1 were calculated, in a supercell of 112 atoms whose images lie 13.1 Å apart. There, at one mean-value k-point, away from Γ, VASP relaxed nine defect structures with PBEsol, and then, with r²SCAN, the best at each charge that the defect held. A relaxation stops, often at its first step in the second functional, once it is predicted to gain under 4 meV more in the first or 8 meV in the second, and that gain is counted. One that runs out of steps may have up to 50 meV left. The size correction (after Kumagai and Oba) uses a static permittivity of 21 to 31 by axis. Of two sites it is on the one that is lowest at a charge of −1, by 0.75 eV in PBEsol. Its other charges were started only there, and on another site its levels may differ.", "H₂ is taken as no richer than at 1000 K and 1 bar, and all else is at 0 K.", "Only the nearest neighbours are listed, so longer bonds may be left out."], "caution": "Some of these results are doubtful; see the notes after them.", "structure": {"cell": {"a": 9.822, "b": 13.714, "c": 8.727}, "sites": [["Li", "4c", 0.135, 0.25, 0.2443], ["Ca", "4c", 0.3838, 0.25, 0.8047], ["Ca", "8d", 0.0892, 0.1101, 0.945], ["Ca", "8d", 0.1135, 0.6105, 0.6698], ["Ca", "8d", 0.1847, 0.119, 0.5457], ["Ge", "4c", 0.3929, 0.25, 0.4235], ["Ge", "8d", 0.1317, 0.5251, 0.2875], ["H", "4c", 0.0234, 0.25, 0.4597], ["H", "4c", 0.1334, 0.25, 0.748], ["H", "4c", 0.2479, 0.25, 0.0408]], "relaxed_in": "r²SCAN", "starting_structure": "a calculated one from the Materials Project"}, "values": {"host_band_gap_eV": 1.24, "stable_charges": [0, -1], "transition_levels": [{"charges": "0/-1", "above_valence_band_eV": 0.72, "below_conduction_band_eV": 0.52}], "formation_energy_with_fermi_level_at_valence_band_top_eV": {"0": 1.28, "-1": 2.0}, "formation_energy_with_fermi_level_in_mid_gap_eV": 1.28, "growth_for_these_energies": {"favours_the_defect": "most", "chemical_potentials_from_elements_at_0_K_eV": {"B": -0.58, "Ge": -2.11}, "in_equilibrium_with": ["solid Ca₂Ge from the Materials Project", "solid CaH₂ from the Materials Project", "solid CaB₄ from the Materials Project", "solid Li₂Ca from the Materials Project"]}, "unpaired_electrons": {"0": 1, "-1": 0}, "capture_of_a_carrier": {"charge_before": -1, "captures": "hole", "zero_phonon_line_eV": 0.72, "relaxation_energy_eV": 0.18, "mean_phonon_energy_meV": 38, "huang_rhys_factor": 4.8, "classical_barrier_to_nonradiative_capture_eV": 0.4, "emission_peak_if_radiative_eV": 0.54, "emission_width_at_300_K_eV": 0.25}}, "ground_state": {"method": "r²SCAN", "program": "our DFT code", "energy_above_hull_meV_per_atom": 0, "magnetic_order": "none"}, "notes_on_the_results": {"notes": ["Aligned by the mean electrostatic potential, HSE06's valence-band top lies 0.16 eV below r²SCAN's, and its conduction-band bottom 0.10 eV above r²SCAN's, whose gap is 0.99 eV with the supercell's settings. Unless it is said below, a deep level stays put while those edges move, so its depth changes by that edge's shift.", "No positive state was found to be stable in the gap (though the crossing (+1/0) lies only 0.43 eV inside the valence band).", "At a charge of −1, it has 7 Ca at 2.71 to 3.41 Å and 2 Li at 2.74 to 3.01 Å, where Ge had 2 Li at 2.79 to 2.98 Å and 7 Ca at 2.92 to 3.33 Å. At a charge of 0, with one unpaired electron and 53% of the atoms' spin on one B, it has 7 Ca at 2.77 to 3.36 Å and 2 Li at 2.79 to 3.03 Å, where Ge had 2 Li at 2.79 to 2.98 Å and 7 Ca at 2.92 to 3.33 Å.", "At a charge of −1 the defect can capture a hole from the valence-band top, which frees 0.72 eV. The atoms then move, by 1.7 amu^½ Å in mass-weighted distance, and give 0.18 eV to phonons, so the emission peaks at 0.54 eV. Of that relaxation, 0.07 eV is the correction for the cell's size, mostly for the ions' polarisation beyond it. The motion and its forces are only those within the cell. By the forces that set off that motion, the phonons' mean energy is 38 meV, and so the Huang–Rhys factor is 4.8. That makes the band 0.19 eV wide at half its height in the cold, and 0.25 eV at 300 K. The two states' parabolas cross 0.40 eV up, which is the classical barrier to capture without light. Any error in HSE06's gap passes into these energies. Stiff modes rule the phonons' mean energy, so the Huang–Rhys factor is a lower bound. In our tests in GaN, this method's emission peaks were 0.15 to 0.9 eV too low.", "These numbers aren't settled, and are only for information. With the Fermi level at the valence-band top, the formation energy came out at 1.72 eV at a charge of +1.", "The remaining notes are on the crystal's structure and ground state.", "At its size, the gap in r²SCAN is typically 20 to 40% too narrow, by our tests, and can be under half the real one."]}, "run_times": {"this_property": ["Our DFT code, r²SCAN single point (56 atoms, 8 k-points): 48 s on 4 vCPUs (Intel Xeon).", "Our DFT code, HSE06 single point with band energies (56 atoms, 4 k-points, bands at 1 k-point): 3.8 min on 32 vCPUs (Intel Xeon).", "Our DFT code, r²SCAN single point with band energies (56 atoms, 24 k-points, bands at 4 k-points): 18 s on 16 vCPUs (AMD EPYC).", "Our DFT code, r²SCAN DFPT Γ-point phonons, permittivity and Born charges with their ground state (56 atoms, 24 k-points, further k-points of its own for the field's response): 9.5 min on 16 vCPUs (AMD EPYC).", "pydefect, finite-size charge corrections, 15 runs: 2 to 3 s each on 4 vCPUs, summing to 32 s.", "Its runs, timed or not, include those on the perfect crystal, and any on an element, but not those behind its hull of competing phases."]}}